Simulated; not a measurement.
{"formula": "BiVO4", "space_group": "Pbcn", "property": "point defect", "of": {"defect": "Cl on O's site", "site": ["O", "8d", 0.1467, 0.3076, 0.0436]}, "method": {"name": "HSE06 supercell at one k-point, with the atoms held where r²SCAN left them after a search in PBEsol, and corrected for its size", "program": "VASP 6.6.1, with our DFT code for the band gap and the permittivities, and pydefect 0.10.1 for the correction", "known_error": "Twenty donors' levels were 0.13 eV from measured ones on average, but the eight deeper than 0.1 eV were 0.3 off and the worst 1.2."}, "notes": ["Only the nearest neighbours are listed, so longer bonds may be left out.", "In such a compound of Bi and V, HSE06's gap may be too wide as well as too narrow, and the levels' depths err with it.", "The remaining notes are on the crystal's structure and ground state.", "A real form can lie above another if it is made at high pressure or temperature. DFT can also misrank two forms, as r²SCAN puts rutile above anatase, and hcp Co above bcc.", "With spin–orbit coupling a gap in r²SCAN is usually too narrow, so it needn't be nearer the real one than the gap without."], "caution": "Some of these results are doubtful; see the notes after them.", "values": {"host_band_gap_eV": 3.73, "stable_charges": [1, 0], "transition_levels": [{"charges": "+1/0", "above_valence_band_eV": 2.17, "below_conduction_band_eV": 1.56}]}, "structure": {"cell": {"a": 5.023, "b": 11.979, "c": 5.307}, "sites": [["Bi", "4c", 0, 0.1148, 0.25], ["V", "4c", 0, 0.3935, 0.25], ["O", "8d", 0.1467, 0.3076, 0.0436], ["O", "8d", 0.2442, 0.0343, 0.9154]], "relaxed_in": "r²SCAN", "starting_structure": "a measured one from the Crystallography Open Database"}, "ground_state": {"method": "r²SCAN", "program": "our DFT code", "energy_above_hull_meV_per_atom": 8, "magnetic_order": "none"}, "notes_on_the_results": {"notes": ["Charges from +1 to −1 were calculated, in a supercell of 96 atoms whose images lie 10.6 Å apart. There, at one mean-value k-point, away from Γ, VASP relaxed ten defect structures with PBEsol, and then, with r²SCAN, the best at each charge that the defect held. A relaxation stops, often at its first step in the second functional, once it is predicted to gain under 4 meV more in the first or 8 meV in the second, and that gain is counted. One that runs out of steps may have up to 50 meV left. The size correction (after Kumagai and Oba) uses a static permittivity taken as 34 to 189 by axis. In our DFT code's perturbation theory with r²SCAN a polar vibration is too near zero in frequency to fix the permittivity, and that vibration is taken as real and very soft. Of two sites it is on the one that is lowest at a charge of +1, by 1.05 eV in PBEsol. Its other charges were started only there, and on another site its levels may differ.", "VASP then ran HSE06 on two of the defect's structures and on the perfect cell, with the atoms held. Those are the states that were stable in r²SCAN or might become so, and the hybrid hasn't tested any other charge. The valence-band top is the perfect cell's highest level, moved by r²SCAN's step from its k-point to the true top, and the gap of 3.7 eV is HSE06's by our DFT code. These values leave out spin–orbit coupling, which narrows the ground state's gap by 0.16 eV.", "As the Fermi level rises through the gap, the defect's charge goes from +1 to 0. (+1/0) lies 2.17 eV above the valence-band top and 1.56 eV below the conduction-band bottom. No negative state was found to be stable in the gap.", "Counting from the valence-band top, the study from r²SCAN's energies, in the same gap, has (+1/0) at 2.56 eV.", "At a charge of +1, it has 1 V at 2.40 Å, 2 Bi at 2.74 to 2.85 Å and 2 O at 2.80 to 2.84 Å, where O had 1 V at 1.67 Å, 2 Bi at 2.54 to 2.66 Å and 2 O at 2.78 to 2.90 Å, and lies 0.3 Å off the site. At a charge of 0, with one unpaired electron and 88% of the atoms' spin on one V, it has 1 V at 2.37 Å, 2 Bi at 2.73 to 2.82 Å and 2 O at 2.85 Å, where O had 1 V at 1.67 Å, 2 Bi at 2.54 to 2.66 Å and 2 O at 2.78 to 2.90 Å, and lies 0.3 Å off the site.", "At a charge of −1 the extra electrons spread widely from each of the search's usual starting structures that settled in PBEsol, whose conduction band lies too low. So three distorted starting structures were relaxed again at a k-point where that band lies 0.09 eV higher. None gave a settled structure with those electrons localised in the gap. A DX centre isn't ruled out.", "The remaining notes are on the crystal's structure and ground state.", "The crystal lies 8 meV per atom above another structure of this formula, one from the Materials Project in space group I4_1/a.", "Without spin–orbit coupling, a wide gap in r²SCAN of an oxide of Bi is typically within about 10% of the measured edge of absorption."]}, "run_times": {"this_property": ["Our DFT code, r²SCAN single point (24 atoms, 32 k-points): 13 s on 4 vCPUs (Intel Xeon 6975P-C).", "Our DFT code, HSE06 single point with band energies (24 atoms, 36 k-points, bands at 6 k-points): 3.5 min on 16 vCPUs (AMD EPYC).", "Our DFT code, r²SCAN single point with band energies (24 atoms, 64 k-points, bands at 4 k-points): 14 s on 4 vCPUs (AMD EPYC 9R45).", "Our DFT code, r²SCAN DFPT Γ-point phonons, permittivity and Born charges with their ground state (24 atoms, 48 k-points, further k-points of its own for the field's response): 6.5 min on 16 vCPUs (Intel Xeon).", "Our DFT code, r²SCAN DFPT Γ-point phonons with their ground state (24 atoms, 192 k-points): 4.4 min on 16 vCPUs (Intel Xeon).", "pydefect, finite-size charge corrections, 10 runs: 2 to 3 s each on 4 vCPUs, summing to 26 s.", "Its runs, timed or not, include those on the perfect crystal, and the semilocal search for the defect's structures."]}}